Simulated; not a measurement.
{"formula": "MnCoGa2", "space_group": "I4/mmm", "property": "magnetocrystalline anisotropy and orbital moments", "method": {"name": "r²SCAN with spin–orbit coupling, in the projected form, by second variation, summed by tetrahedra", "program": "dft", "known_error": "On 20 ferromagnetic metals in our tests, given their measured structures and orders, it had the measured easy direction for 16 and the anisotropy constant within a factor of two for 10, but another order can reverse its sign. r²SCAN has no unique form for spins that can tilt. On 60 random magnets with small cells, in the DFT code but with smearing, older PAW data and coarser k-meshes, the spin–orbit part in its multicollinear form, which we trust less, differed from the projected form's by a median of 21%, and had the other sign for 6. In the projected form, second variation came within 10% of self-consistent runs for 56 of the 58 of those that had both."}, "notes": ["In the calculated order, spins are parallel out to 2.69 Å, and opposed in all of the Co–Mn pairs at 3.61 Å and in none of the Co–Co pairs at 3.80 Å. The real crystal's pattern can be another.", "The anisotropy is for 0 K, and includes the dipolar energy. We haven't tested the orbital moments against measurements.", "The remaining notes are on the crystal's structure and ground state.", "r²SCAN puts the magnetic metals Cr, Fe and Co too low in energy beside many of their compounds, so one that has been made can seem unstable, most of all where that element is among its competing phases.", "r²SCAN can give a metal moments that are too large, or that the real one lacks, and can choose the wrong order."], "structure": {"cell": {"a": 3.804, "c": 7.228}, "sites": [["Mn", "2a", 0, 0, 0], ["Co", "2b", 0, 0, 0.5], ["Ga", "4d", 0, 0.5, 0.25]], "relaxed_in": "r²SCAN", "starting_structure": "a calculated one from the Alexandria database"}, "values": {"anisotropy_constant_MJ_per_m3": -0.3, "anisotropy_energy_meV_per_magnetic_atom": -0.049, "easy_plane_at_right_angles_to": "c", "direction_is_clear_of_the_k_point_error": true, "orbital_moments_μB": {"spins along c": {"Mn": 0.018, "Co": 0.05}, "spins along a": {"Mn": 0.014, "Co": 0.075}}}, "ground_state": {"method": "r²SCAN", "program": "dft", "energy_above_hull_meV_per_atom": 50, "magnetic_order": "antiferromagnetic"}, "notes_on_the_results": {"notes": ["Spin–orbit coupling is added to the collinear state by second variation. In r²SCAN the spin moments within atomic spheres are Mn ±3.50, Co ±1.34 μB. The magnetic atoms are taken to be those of Mn and Co.", "The spins lie in the plane at right angles to c. Along c they cost 0.049 meV per magnetic atom more, so K = −0.299 MJ/m³, to within about 0.013 from the k-points and how they are summed.", "In meV per magnetic atom, the energy along a less that along c is made of +0.046 from spin–orbit coupling in second variation with smearing, −0.002 from removing the smearing and −0.093 from the dipolar fields between the atoms (without a sample's shape). Half the change in each element's spin–orbit energy is Mn +0.071, Co −0.036, Ga +0.013. That splits what two elements cause together equally between them, and would add up to the first part if second order were exact.", "Orbital moments are means over a site's atoms, projected on orthogonalised (Löwdin) atomic orbitals, in second variation, and positive where parallel to the atom's spin.", "The dipolar part is summed over the spin density of the run without spin–orbit coupling. It leaves out each atom's field on itself, taking an atom to be all the points that lie nearest to it.", "In its projected form, r²SCAN sees the spin density only along the direction that is being tested, so a tilt of the spins away from that direction has no exchange field.", "The finest k-mesh has 3,456 points. The directions' energies are summed on it by tetrahedra, which have no smearing but converge more slowly with the k-mesh. The density, the spin and orbital moments and the elements' shares have a Gaussian smearing of 0.1 eV. The PAW data and the cutoff, of 561 eV, are the defaults of the DFT code.", "The remaining notes are on the crystal's structure and ground state.", "The crystal's relaxation began in space group Fmmm with 4 atoms in the primitive cell, and ended within 0.03 Å of the higher symmetry of space group I4/mmm."]}, "run_times": {"this_property": ["r²SCAN single point (8 atoms, 432 k-points, spin-polarised): 12 s on 4 vCPUs (Intel Xeon).", "NumPy and SciPy, dipolar sum over the spin density: 3 s on 4 vCPUs (Intel Xeon).", "r²SCAN single point with force-theorem magnetic anisotropy, continued from the converged state (8 atoms, 432 k-points, 3,456-point k-mesh for the non-self-consistent bands, spin-polarised): 2.8 min on 4 vCPUs (Intel Xeon).", "Together these used 12 vCPU-minutes."]}}